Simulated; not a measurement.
{"formula": "LaAu2Zn4", "space_group": "Cmmm", "property": "optical response and colour of a metal", "method": {"name": "r²SCAN", "program": "dft", "known_error": "In our tests on 21 metals, its reflectance near 633 nm missed the measured one by 4 percentage points in the median, but by 19 to 28 in copper, TiN and AuAl₂, and in an earlier test by 38 in VN."}, "notes": ["The spectrum is that of independent particles, without local fields or spin–orbit coupling. The free electrons' damping isn't calculated, but taken as 0.1 eV. The transitions between bands are smeared by 0.1 eV, and their lifetimes, which would smooth peaks and dips, are left out.", "A reflectance is a flat surface's at normal incidence, and the colour is that of its mirror reflection in daylight. They and ε are means over polarisations. The film is free-standing and has that mean ε, and the sunlight is AM1.5G. The sphere is far smaller than the wavelength, and a value for a range is a mean over photon energy.", "r²SCAN puts the filled d bands of Au too high, so any transitions from them begin too low, in a true metal by some tenths of an eV. r²SCAN misplaces the f levels of La, so the transitions from or to them are unreliable.", "The lowest plasmon is taken as the first energy at which ε₁ rises through zero with an ε₂ under 2, or under 5 if that zero is sharp. The strongest peak of energy loss can lie far higher. Over 8 eV ε₁ often grazes zero, so the plasmon can be many eV wide, and another zero could have counted. Its energy hasn't been tested against measurement."], "structure": {"cell": {"a": 4.321, "b": 14.229, "c": 4.307}, "sites": [["La", "2a", 0, 0, 0], ["Au", "4j", 0, 0.4049, 0.5], ["Zn", "4i", 0, 0.3027, 0], ["Zn", "4j", 0, 0.1968, 0.5]], "relaxed_in": "r²SCAN", "starting_structure": "a calculated one from the Alexandria database"}, "values": {"unscreened_plasma_energy_of_free_electrons_eV": 5.89, "least_unscreened_plasma_energy_over_polarisations_eV": 3.99, "polarisation_of_plasmon_and_onset": "along c", "lowest_plasmon_eV": 11.58, "interband_onset_eV": null, "reflectance_percent": {"450 nm": 62, "550 nm": 64, "633 nm": 61, "650 nm": 62}, "permittivity_at_633_nm": {"ε1": -6.7, "ε2": 20}, "interband_ε2": {"0.5 eV": 52, "0.75 eV": 37, "1 eV": 37, "1.25 eV": 27, "1.5 eV": 24, "2 eV": 20, "3 eV": 10, "5 eV": 5.3}, "plasmonic_quality_−ε1/ε2_at_633_nm": 0.33, "colour_CIELAB": {"L*": 83, "a*": -2, "b*": 0, "C*": 2}, "sunlight_absorbed_by_an_opaque_piece_percent": 31, "daylight_through_a_10_nm_film_percent": 21, "width_of_hyperbolic_range_eV": 0.0, "absorption_of_a_small_sphere_in_water_um2_per_um3": {"400 to 700 nm": 17, "700 to 1350 nm": 4.3}, "mean_interband_ε2_from_800_to_2500_nm": 34}, "ground_state": {"method": "r²SCAN", "program": "dft", "energy_above_hull_meV_per_atom": 44, "magnetic_order": "none"}, "notes_on_the_results": {"notes": ["The free electrons' plasma energy is 5.89 eV (6.6 along a, 4.0 along b and 6.7 along c). The plasmon is given for light polarised along c, where the crystal conducts best. With the transitions between bands, the lowest plasmon lies at 11.58 eV, where that polarisation's ε₁ rises through zero and ε₂, with the free electrons' part, is 1.1.", "For light polarised along c, the ε₂ of the transitions between bands is already over 1 at 0.3 eV, the lowest energy that is looked at, so no onset is given. A clear window, in which it stays under 1 just above the plasmon, is looked for only where the plasmon lies under 5 eV.", "At 633 nm, depending on the polarisation, it reflects 60% along a, 64% along b and 59% along c, a contrast of 5 points.", "The absorption of a small sphere of it in water has no strong, clear peak between 0.5 and 5 eV, but rises to 93 μm² per μm³ by 5 eV. The sphere's plasmon needs ε₁ near −3.5 and a small ε₂.", "From 0.71 eV to 0.83 eV, ε₁ is negative for one polarisation and positive for another. But to count as hyperbolic it has to be larger in size than ε₂ in both, and no such range is 0.05 eV wide. Within that stretch it comes nearest at 0.76 eV, where ε is −69 + 29i along a, 2.9 + 66i along b and −63 + 38i along c.", "The remaining notes are on the crystal's structure and ground state.", "Another structure of this formula, one from Alexandria in space group P4_2/mnm, lies 29 meV per atom below the crystal."]}, "run_times": {"this_property": ["r²SCAN single point with independent-particle optics (7 atoms, 450 k-points, 102 bands, k·p interpolation between the k-points): 94 s on 4 vCPUs (Intel Xeon)."]}}